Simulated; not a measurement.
{"formula": "C4H16Br6N2Sn", "space_group": "Pnnm", "property": "refractive index and optical absorption", "method": {"name": "r²SCAN+rVV10 by independent particles, moved to HSE06's gap, without excitons, local fields, phonons or spin–orbit coupling", "program": "dft", "known_error": "In our tests on three crystals of molecules or rare-gas atoms the refractive index was 6 to 9% too high, partly because their relaxed cells are denser than the measured ones."}, "notes": ["The onsets rest on HSE06's gap, which is too narrow in such crystals, and leave out excitons, which lower a real edge and so take back much of that error, or reverse it. In our two tests, that gap lay 0.3 and 0.4 eV above the measured edge of absorption.", "The remaining notes are on the crystal's structure and ground state.", "In a crystal of molecules, the gap in r²SCAN+rVV10 was typically 35 to 45% narrower than by G₀W₀ in our tests."], "structure": {"cell": {"a": 7.461, "b": 14.633, "c": 7.469}, "sites": [["N", "4g", 0.3188, 0.3668, 0], ["H", "4g", 0.0628, 0.4266, 0], ["H", "4g", 0.445, 0.7105, 0], ["H", "8h", 0.0806, 0.3213, 0.1195], ["H", "8h", 0.1417, 0.9044, 0.3907], ["H", "8h", 0.1286, 0.7397, 0.3809], ["Sn", "2a", 0, 0, 0], ["C", "4g", 0.1207, 0.3585, 0], ["C", "4g", 0.4117, 0.2772, 0], ["Br", "4g", 0.1856, 0.848, 0], ["Br", "8h", 0.21, 0.0664, 0.2495]], "relaxed_in": "r²SCAN+rVV10", "starting_structure": "a calculated one from the Materials Project"}, "values": {"refractive_index_at_long_wavelengths": 1.76, "electronic_permittivity": 3.11, "refractive_index_at_589_nm": 1.81, "refractive_index_at_589_nm_by_polarisation": {"along a": 1.79, "along b": 1.81, "along c": 1.83}, "birefringence_at_long_wavelengths": 0.027, "birefringence_at_589_nm": 0.042, "abbe_number": 20, "onset_of_direct_absorption_at_1_per_μm_eV": 3.26, "onset_above_band_gap_eV": 0.43, "onset_of_direct_absorption_at_10_per_μm_eV": 3.92, "direct_absorption_at_589_nm_per_μm": 0, "efficiency_of_an_ideal_solar_cell_0.5_μm_thick_by_direct_absorption_percent": 2.2}, "ground_state": {"method": "r²SCAN+rVV10", "program": "dft", "energy_above_hull_meV_per_atom": 61, "magnetic_order": "none"}, "notes_on_the_results": {"notes": ["Every transition is moved up by 0.71 eV, which makes the least direct gap 2.83 eV, as in HSE06. That is also its band gap.", "The transition across r²SCAN+rVV10's least direct gap, at Γ, is forbidden or nearly so: its Kane energy 2|p|²/m is under 0.01 eV. The first transition at that point whose mean Kane energy is 1 eV or more lies 2.96 eV higher.", "Direct absorption that is under 1 per μm, but can still matter in a thick piece, begins at the least direct gap of 2.83 eV.", "Some polarisation reaches 1 per μm at 3.24 eV, and at 3.48 eV all of them do, a spread of 0.24 eV. By axis, it is first reached at 3.48 eV along a, 3.32 eV along b and 3.24 eV along c.", "Up to 10 eV, the mean ε₂, smoothed by 0.1 eV, has peaks of 0.97 at 4.0 eV, 4.5 at 6.3 eV, 4.6 at 7.9 eV and 3.8 at 9.4 eV.", "Sunlight (AM1.5G) offers 2.9 mA/cm² above the band gap of 2.83 eV, of which a film 500 nm thick on a mirror, with no reflection at its front, absorbs 0.9. With only the radiative loss of a perfect absorber with that gap, a film's efficiency would be 2.2%."]}, "run_times": {"this_property": ["HSE06 single point with band energies (58 atoms, 8 k-points, bands at 4 k-points): 24 s on 32 vCPUs (AMD EPYC).", "r²SCAN+rVV10 single point with independent-particle optics (58 atoms, 24 k-points, 271 bands, k·p interpolation between the k-points): 85 s on 16 vCPUs (Intel Xeon).", "r²SCAN+rVV10 single point with independent-particle optics (58 atoms, 24 k-points, 1 k-point for the optics, 82 empty bands): 39 s on 16 vCPUs (Intel Xeon).", "Together these used 46 vCPU-minutes."]}}